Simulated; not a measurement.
{"formula": "CsNa2LiCl4", "space_group": "Cmcm", "property": "spin–orbit splittings at the band edges", "method": {"name": "r²SCAN with spin–orbit coupling", "program": "dft", "known_error": "In our tests on 11 semiconductors with no atom heavier than tellurium, r²SCAN's split-off energies were typically 5% under the measured ones (in Carrier and Wei, arXiv:cond-mat/0403409), while its gaps are usually too narrow, and its spin splittings have had only one test against measurement (Sakano et al., arXiv:1205.3005)."}, "notes": ["The bands, and so the gap, were made self-consistent with spin–orbit coupling, with no atom moved.", "The crystal has an inversion, which with time reversal keeps every level twofold, so no band's spins are split.", "The remaining notes are on the crystal's structure and ground state.", "The gap of a halide in r²SCAN+rVV10 is typically 25 to 35% too narrow, by our tests."], "caution": "Some of these results are doubtful; see the notes after them.", "values": {"r²SCAN_gap_without_the_coupling_eV": 5.92, "r²SCAN_gap_with_the_coupling_eV": 5.89, "valence_top_at": "Γ", "conduction_bottom_at": "Γ", "valence_spin_splitting_meV": 0, "valence_spin_splitting_coefficient_α_eV_Å": 0, "conduction_spin_splitting_meV": 0, "conduction_spin_splitting_coefficient_α_eV_Å": 0}, "structure": {"cell": {"a": 4.096, "b": 14.263, "c": 13.817}, "sites": [["Cs", "4c", 0, 0.1069, 0.25], ["Na", "8f", 0, 0.3701, 0.0471], ["Li", "4c", 0, 0.8346, 0.25], ["Cl", "4a", 0, 0, 0], ["Cl", "4c", 0, 0.4164, 0.25], ["Cl", "8f", 0, 0.254, 0.6115]], "relaxed_in": "r²SCAN+rVV10", "starting_structure": "a calculated one from the Alexandria database"}, "ground_state": {"method": "r²SCAN+rVV10", "program": "dft", "energy_above_hull_meV_per_atom": 20, "magnetic_order": "none"}, "notes_on_the_results": {"notes": ["Without the coupling, the valence edge at Γ has three levels within 119 meV. With it, the second pair of levels there lies 85 meV lower than the first, and the third 144 meV lower. The closest fit to one threefold level has a split-off energy of 68 meV. That doesn't count as a value, since without the coupling another level lies only 37 meV beyond them, and may be among those pairs.", "Without the coupling, the conduction edge isn't a threefold level that lies clear of the other bands, so it gets no split-off energy."]}, "run_times": {"this_property": ["r²SCAN single point, 2 runs (16 atoms): 8 s (24 k-points) and 12 s (96 k-points) on 4 vCPUs (AMD EPYC).", "r²SCAN single point with band energies (16 atoms, 24 k-points, bands at 60 k-points): 9 s on 16 vCPUs (Intel Xeon).", "r²SCAN single point with band energies (16 atoms, 24 k-points, bands at 5 k-points): 6 s on 4 vCPUs (AMD EPYC).", "r²SCAN+SOC single point with band energies (16 atoms, 24 k-points, with a search for the band edges over many further k-points): 19 s on 16 vCPUs (Intel Xeon).", "Together these used 9.2 vCPU-minutes."]}}